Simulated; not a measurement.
{"formula": "LaAu5", "space_group": "P6/mmm", "property": "electric field gradients and quadrupole couplings", "method": {"name": "r²SCAN", "program": "dft", "known_error": "These runs use's own PAW data, which differ from the ground state's."}, "notes": ["The gradients are for atoms at rest. Vzz is the tensor's principal value of largest size. A coupling is the size of eQVzz/h, for the isotope's tabulated quadrupole moment Q (Stone, IAEA, INDC(NDS)-0833, 2021). A site's number counts its element's sites in the structure's order.", "Spin–orbit coupling is left out, which can move the gradients at and beside Au. In our tests it moved some heavy elements' by next to nothing, and Bi's in Bi₂Se₃ by over half."], "caution": "Some of these results are doubtful; see the notes after them.", "values": {"sites": {"La": {"Vzz_1e21_V_per_m2": 12.6, "asymmetry": 0.0, "isotope": "139La", "quadrupole_coupling_size_MHz": 62.9, "highest_NQR_line_MHz": 13.5}, "Au1": {"Vzz_1e21_V_per_m2": -22.2, "asymmetry": 0.0, "Vzz_axis": "along c", "isotope": "197Au", "quadrupole_coupling_size_MHz": 293, "highest_NQR_line_MHz": 147}, "Au2": {"Vzz_1e21_V_per_m2": 22.2, "asymmetry": 0.56, "Vzz_axis": "at right angles to c", "isotope": "197Au", "quadrupole_coupling_size_MHz": 293, "highest_NQR_line_MHz": 154}}}, "structure": {"cell": {"a": 5.561, "c": 4.727}, "sites": [["La", "1a", 0, 0, 0], ["Au", "2c", "1/3", "2/3", 0], ["Au", "3g", 0.5, 0, 0.5]], "relaxed_in": "r²SCAN", "starting_structure": "a calculated one from the Open Quantum Materials Database"}, "ground_state": {"method": "r²SCAN", "program": "dft", "energy_above_hull_meV_per_atom": 66, "magnetic_order": "none"}, "notes_on_the_results": {"notes": ["By Löwdin's projections in the DFT code, Au1's d orbitals hold 9.68 electrons, and dxy + dx²−y² − (dxz + dyz)/2 − dz² is 0.00, with z along the axis of Vzz; Au2's d orbitals hold 9.71 electrons, and dxy + dx²−y² − (dxz + dyz)/2 − dz² is −0.01, with z along the axis of Vzz. These counts move charge from anions to cations, so they compare only between sites with like neighbours, and to about 0.03 electron. A positive imbalance makes Vzz more positive, but uneven p orbitals, which aren't counted, often outweigh it.", "The gradient at Au1 and Au2 is less sure than the known error says. Those of linear gold(I) were 11 to 38% too small, and those of square-planar gold(III) up to 1.9 mm/s off, most of all where the measured one is near zero.", "At La, a coarser mesh of k-points may change the gradient by up to a quarter, or by 0.04 × 10²¹ V/m² where it is small.", "The remaining notes are on the crystal's structure and ground state.", "Another structure of this formula, one from OQMD in space group F-43m, lies 40 meV per atom below the crystal."]}, "run_times": {"this_property": ["r²SCAN single point with electric field gradients (6 atoms, 3,825 k-points): 75 s on 4 vCPUs (Intel Xeon).", "r²SCAN single point with electric field gradients on a coarser k-mesh as a check (6 atoms, 2,016 k-points): 32 s on 4 vCPUs (Intel Xeon).", "r²SCAN single point (6 atoms, 891 k-points): 27 s on 4 vCPUs (Intel Xeon).", "Together these used 8.9 vCPU-minutes."]}}